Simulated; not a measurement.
{"formula": "Cs2LiScI6", "space_group": "P-3m1", "property": "lattice thermal conductivity", "of": {"temperature_K": 600}, "method": {"name": "the phonons' Boltzmann equation with three-phonon, four-phonon and isotope scattering, and wave-like tunnelling between branches, on forces from r²SCAN+rVV10", "program": "The DFT code, phono3py 4.13 and FourPhonon 1.3, with our own scripts for the force constants", "known_error": "In our tests near 300 K, some in PBEsol, crystals that were too anharmonic for this method or had imaginary modes came out at 0.3 to 4 times the measured value."}, "notes": ["The crystal is taken as perfectly ordered, and any mixing of its elements on one kind of site, as in a solid solution, would usually lower the conductivity, and greatly if their masses differ widely.", "Wavevectors q are in the reciprocal axes of the conventional cell.", "The values leave out spin–orbit coupling.", "The remaining notes are on the crystal's structure and ground state.", "The gap of a halide in r²SCAN+rVV10 is typically 25 to 35% too narrow, by our tests."], "caution": "Some of these results are doubtful; see the notes after them.", "structure": {"cell": {"a": 8.154, "c": 6.892}, "sites": [["Cs", "2d", "1/3", "2/3", 0.2553], ["Li", "1a", 0, 0, 0], ["Sc", "1b", 0, 0, 0.5], ["I", "6i", 0.166, 0.834, 0.7437]], "relaxed_in": "r²SCAN+rVV10", "starting_structure": "a calculated one from the Materials Cloud three-dimensional crystals database, as copied in the data set Massive Atomic Diversity"}, "values": {"conductivity_W_per_m_K": null}, "ground_state": {"method": "r²SCAN+rVV10", "program": "dft", "energy_above_hull_meV_per_atom": 0, "magnetic_order": "none"}, "notes_on_the_results": {"notes": ["The conductivity isn't settled, since in displacements as large as thermal motion's at 600 K the cubic forces are 35.1% of the harmonic ones, and we trust force constants of the lattice at rest only up to 30%. The fitted force constants give no imaginary phonon.", "Its phonons' widths are on average 27.4% of their frequencies, counting none as over 100%, where we trust this perturbation theory only up to 8%. Without four-phonon scattering, whose calculated rates are unsure once they are so high, the mean width would be 15.0%. The solution itself came to 0.20 W/(m K), as a mean over directions. That and the figures below may be far off, and count as no values. In our tests, crystals that were too anharmonic mostly came out at 0.4 to 0.9 times their measured conductivities, but CuI at 4 times. The force constants were fitted to the forces in 96 randomly displaced supercells, with Born charges found by perturbation theory with r²SCAN.", "By direction, the solution came to 0.17 W/(m K) in the plane of a and b, and 0.27 along c.", "The heat capacity is 1.04 MJ/(m³ K). In displacements as large as classical thermal motion's, the cubic forces are 35% of the harmonic ones. The strongest bonds set that figure, which says little of a loosely held atom. Over all the modes, most of which carry little heat, the phonons' widths are on average 27.4% of their frequencies, and would be 15.0% without four-phonon scattering. Four-phonon collisions make 32% of the scattering of those that carry the heat.", "Half of the heat is carried by phonons below 22 cm⁻¹, and nine tenths below 190, in a spectrum that reaches 304 and whose widest gap runs from 128 to 160. Half is carried by free paths of over 1.9 nm, in modes that hold 1.6% of the heat capacity. Half is carried by phonons that are faster than 1.8 km/s, and half by those that live longer than 1.2 ps. These medians follow whichever modes still carry the heat, so more scattering can raise them.", "By frequency, in steps of 25 cm⁻¹ from zero, the shares of the heat are 58, 19, 5, 3, 1, 0, 1, 5 and 5%, with 2% above 225. By branch, counted from the lowest at each wavevector, the first 6 carry 25, 22, 21, 2, 1 and 1%, and the other 24 together 28%.", "These are the 8 modes with the largest shares of the heat on this mesh of 891 wavevectors, each with its number of equivalent wavevectors, its frequency, speed and lifetime, and their joint share: branch 3 at q = (1/9, 0, 0), ×6, 13 cm⁻¹, 2.5 km/s, 7.8 ps, 6.1%; branch 2 at q = (1/9, 0, 0), ×6, 8 cm⁻¹, 1.4 km/s, 13 ps, 3.4%; branch 1 at q = (1/9, 1/9, 1/11), ×12, 12 cm⁻¹, 2.2 km/s, 3.0 ps, 2.4%; branch 2 at q = (1/9, 0, 1/11), ×6, 11 cm⁻¹, 1.9 km/s, 6.0 ps, 2.4%; branch 2 at q = (0, 1/9, 1/11), ×6, 11 cm⁻¹, 1.9 km/s, 5.8 ps, 2.1%; branch 3 at q = (1/9, 0, 1/11), ×6, 14 cm⁻¹, 2.2 km/s, 4.2 ps, 2.1%; branch 3 at q = (0, 1/9, 1/11), ×6, 14 cm⁻¹, 2.0 km/s, 4.6 ps, 2.1%; branch 3 at q = (1/9, 1/9, 1/11), ×12, 22 cm⁻¹, 2.1 km/s, 2.4 ps, 1.8%. The modes nearest Γ also stand for the longer waves that the mesh misses, so their shares, and those of the lowest frequencies, depend on the mesh. The four-phonon rates are sampled at random, so the lifetime and share of a mode that is scattered mostly that way can be far off.", "It would be 32% higher without four-phonon scattering, the same with one isotope of each element, and the same by relaxation times, which treat every collision as resisting the flow. Tunnelling between modes gives 48% of it, or 0.10 W/(m K), which is left out of the shares of the heat above. Our own correction for the longest sound waves, which phono3py's mesh samples poorly, gives 5% of the conductivity. In grains of 100 nm, whose walls scatter every phonon, it is 0.20 W/(m K), or 100% as much. That includes 0.10 W/(m K) of tunnelling, which was calculated again with the walls' scattering added to the modes' widths. Of the heat in those grains, tunnelling aside, half is carried below 23 cm⁻¹ and nine tenths below 191, and the lowest three branches carry 66%. With tunnelling, the conductivity within such a grain is 0.16 W/(m K) along a, 0.16 along b and 0.26 along c. Tunnelling isn't calculated again for the mean values without four-phonon scattering and with one isotope of each element, but is held at 0.10 W/(m K).", "By the fitted force constants, the lowest optical mode at Γ is 21 cm⁻¹, moving the atoms mostly perpendicular to c, with 100% of its kinetic energy on I; and the lowest mode of the waves that double the cell, at M, is 9 cm⁻¹, moving the atoms mostly along c, with 90% of its kinetic energy on I. Under 40 cm⁻¹ the fit can be off by tens of cm⁻¹, and can hide a weak instability. A mode can be low because its atoms are heavy, so these shares needn't show which atom is held most loosely.", "At 600 K its phonons are strongly damped. Heat then also shifts their frequencies, which is left out, and can change the value by a third or more.", "In its harmonic spectrum, by frozen waves, a mode at Γ or on the zone's boundary is too soft, beside the calculation's noise, to be sure of its frequency or that it's real."]}, "run_times": {"this_property": ["Drawing of randomly displaced supercells: 1 s on 4 vCPUs (AMD EPYC).", "r²SCAN+rVV10 single point, 82 runs: from 8 s (40 atoms, 4 k-points) to 21 s (50 atoms, 4 k-points) on 16 vCPUs (AMD EPYC), summing to 17 min.", "r²SCAN+rVV10 single point, 18 runs: from 15 s (30 atoms, 2 k-points) to 25 s (30 atoms, 4 k-points) on 4 vCPUs (AMD EPYC), summing to 6.2 min.", "r²SCAN DFPT permittivity and Born charges with their ground state (10 atoms, 48 k-points, further k-points of its own for the field's response): 26 s on 16 vCPUs (AMD EPYC).", "phono3py and FourPhonon, phonon Boltzmann transport with three-phonon scattering and randomly sampled four-phonon processes, after a fit of force constants to given forces (10 atoms, 891 three-phonon q-points): 4.1 min on 16 vCPUs (AMD EPYC).", "Together these used 6.2 vCPU-hours."]}}